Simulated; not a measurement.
{"formula": "ScGa7N8", "space_group": "Cm", "property": "point defect", "of": {"defect": "interstitial H"}, "method": {"name": "r²SCAN supercell at one k-point, searched from several starting structures in PBEsol, corrected for its size, and set against HSE06's band edges, with the energies of the states that are stable or nearly so from a larger supercell of 128 atoms", "program": "VASP 6.6.1, with our DFT code for the band edges and the permittivity, and pydefect 0.10.1 for the correction", "known_error": "Hydrogen's levels were 0.07 eV from measured ones on average in eight semiconductors, though in wide gaps it came out deep where a shallow state is also seen; formation energies were 0.5 eV off for Schottky and Frenkel pairs, nearly all in halides, and a like calculation of neutral oxygen vacancies was 0.8 eV off; those tests had no larger supercell."}, "notes": ["Charges from +1 to −1 were calculated, in a supercell of 64 atoms whose images lie 10.0 Å apart. There, at one mean-value k-point, away from Γ, VASP relaxed 42 defect structures with PBEsol, and then, with r²SCAN, the best at each charge that the defect held. A relaxation stops, often at its first step in the second functional, once it is predicted to gain under 4 meV more in the first or 8 meV in the second, and that gain is counted. One that runs out of steps may have up to 50 meV left. The size correction (after Kumagai and Oba) uses a static permittivity of 10.1 to 11.2 by axis.", "Only its likeliest places were calculated, so a lower one may have been missed. Only the nearest neighbours are listed, so longer bonds may be left out. HSE06 often makes so wide a gap too narrow, by a few tenths of an eV or, in the widest, by over 2 eV, so levels may lie further from one edge or both than is given, and one just inside the true gap may be missed. The edges' error also passes into the formation energies of charged states, and of those with a shallow or localised carrier.", "The remaining notes are on the crystal's structure and ground state.", "The gap in r²SCAN is typically 20 to 30% too narrow, by our tests."], "values": {"host_band_gap_eV": 3.38, "stable_charges": [1, -1], "transition_levels": [{"charges": "+1/-1", "above_valence_band_eV": 2.96, "below_conduction_band_eV": 0.42}], "formation_energy_with_fermi_level_at_valence_band_top_eV": {"+1": -0.73, "-1": 5.19}, "formation_energy_with_fermi_level_in_mid_gap_eV": 0.96, "growth_for_these_energies": {"favours_the_defect": "most", "chemical_potentials_from_elements_at_0_K_eV": {"H": -0.71}, "in_equilibrium_with": ["H₂ gas at 1000 K and 1 bar"]}}, "structure": {"cell": {"a": 10.434, "b": 6.445, "c": 7.64, "beta": 133}, "sites": [["Sc", "2a", 0, 0, 0], ["Ga", "2a", 0.0884, 0, 0.6671], ["Ga", "2a", 0.504, 0, 0.0043], ["Ga", "2a", 0.5812, 0, 0.6645], ["Ga", "4b", 0.2518, 0.2526, 0.5012], ["Ga", "4b", 0.338, 0.248, 0.1709], ["N", "2a", 0.1984, 0, 0.9997], ["N", "2a", 0.2771, 0, 0.6679], ["N", "2a", 0.6937, 0, 0.0023], ["N", "2a", 0.7623, 0, 0.6538], ["N", "4b", 0.027, 0.2599, 0.1763], ["N", "4b", 0.4406, 0.2518, 0.5021]], "relaxed_in": "r²SCAN", "starting_structure": "an ordered model of a disordered alloy, made by putting other elements into a structure from the Materials Project or the Crystallography Open Database and relaxing it with the learned potential PET-OMat"}, "ground_state": {"method": "r²SCAN", "program": "our DFT code", "energy_above_hull_meV_per_atom": 71, "magnetic_order": "none"}, "notes_on_the_results": {"notes": ["Aligned by the mean electrostatic potential, HSE06's valence-band top lies 0.53 eV below r²SCAN's, and its conduction-band bottom 0.28 eV above r²SCAN's, whose gap is 2.56 eV with the supercell's settings. Unless it is said below, a deep level stays put while those edges move, so its depth changes by that edge's shift.", "With r²SCAN, VASP also relaxed the states that are stable or nearly so in a larger supercell, of 128 atoms whose images lie 12.3 Å apart, and corrected them likewise. That changed their energies by +0.02 eV at +1, 0.00 eV at 0 and +0.02 eV at −1. The results include those changes, while the structures and any other state's energy are the first cell's. Counting from the valence-band top, the first cell alone gave (+1/−1) at 2.96 eV.", "The level (+1/−1) takes more than one electron at once (negative U), and there the charge 0 lies 0.40 eV higher by a hydrogen-like estimate.", "At a charge of +1, it has 1 N at 1.03 Å. At a charge of −1, it has 2 Ga at 1.85 Å and 1 Sc at 1.87 Å.", "H₂ is taken as no richer than at 1000 K and 1 bar, and all else is at 0 K. With the Fermi level less than 0.73 eV above the valence-band top its energy is below zero, so it would form until it had pushed the Fermi level back."]}, "run_times": {"this_property": ["Our DFT code, r²SCAN single point (16 atoms, 45 k-points): 11 s on 4 vCPUs (Intel Xeon 6975P-C).", "Our DFT code, HSE06 single point with band energies (16 atoms, 45 k-points, bands at 5 k-points): 92 s on 16 vCPUs (AMD EPYC).", "Our DFT code, r²SCAN single point with band energies (16 atoms, 100 k-points, bands at 4 k-points): 21 s on 4 vCPUs (AMD EPYC).", "Our DFT code, r²SCAN DFPT Γ-point phonons, permittivity and Born charges with their ground state (16 atoms, 96 k-points, further k-points of its own for the field's response): 2.6 min on 4 vCPUs (AMD EPYC 9R45).", "pydefect, finite-size charge corrections, 42 runs: 1 to 3 s each on 4 vCPUs (AMD EPYC), summing to 84 s.", "Its runs, timed or not, include those on the perfect crystal, and any on an element, but not those behind its hull of competing phases."]}}